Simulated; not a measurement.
{"formula": "BaSrAg2Bi2", "space_group": "P-3m1", "property": "Bader charges", "method": {"name": "r²SCAN+rVV10, with Bader's analysis of the density", "program": "our DFT code", "known_error": "In our tests on over 100 crystals, our DFT code's and VASP's mean charges of an element differed by 0.01 e in the median, and by about 0.3 e at most, in perchlorates, where our DFT code's match a calculation with all the electrons."}, "notes": ["A Bader charge is not an oxidation state: in a salt it's usually smaller, and in an alloy it also counts how the atoms share the space.", "Our own script averages the atoms' charges, and gives any maximum of the density on a bond between two like atoms of a non-metal or metalloid to those atoms.", "Electrons between the atoms, as in an electride, count as an atom's unless the density has a maximum there.", "The values leave out spin–orbit coupling."], "caution": "The crystal's structure or ground state is in some doubt; see the notes after the results.", "structure": {"cell": {"a": 4.919, "c": 8.874}, "sites": [["Ba", "1a", 0, 0, 0], ["Sr", "1b", 0, 0, 0.5], ["Ag", "2d", "1/3", "2/3", 0.2754], ["Bi", "2d", "1/3", "2/3", 0.7428]], "relaxed_in": "r²SCAN+rVV10", "starting_structure": "a calculated one from the Open Quantum Materials Database"}, "values": {"mean_charges_e": {"Ba": 1.31, "Sr": 1.42, "Ag": -0.39, "Bi": -0.98}, "mean_basin_volumes_Å3": {"Ba": 29.1, "Sr": 20.5, "Ag": 27.2, "Bi": 40.9}}, "ground_state": {"method": "r²SCAN+rVV10", "program": "our DFT code", "energy_above_hull_meV_per_atom": 0, "magnetic_order": "none"}, "notes_on_the_results": {"notes": ["The remaining notes are on the crystal's structure and ground state.", "The crystal's relaxation began in space group P3m1 with 6 atoms in the primitive cell, and ended within 0.03 Å of the higher symmetry of space group P-3m1.", "The ground state's bands, in r²SCAN+rVV10, touch or overlap only slightly, and that functional can close a real gap."]}, "run_times": {"this_property": ["Our DFT code, r²SCAN+rVV10 single point with Bader charges (6 atoms, 576 k-points): 28 s on 4 vCPUs (AMD EPYC)."]}}